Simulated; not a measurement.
{"formula": "GaS", "space_group": "Pnnm", "property": "refractive index and optical absorption", "method": {"name": "r²SCAN by independent particles, moved to HSE06's gap, without excitons, local fields, phonons or spin–orbit coupling", "program": "dft", "known_error": "In our tests on 54 crystals with direct gaps over 1.2 eV, it missed the refractive index measured below the gap by 3% on average, while Abbe numbers were about a quarter too high, and absorption near the edge was often only half the measured."}, "notes": ["The onsets share the error of HSE06's gap. In our tests on 150 semiconductors to which it gave 1 to 4 eV, HSE06 missed the measured gap by 0.3 eV on average, and was up to about 1 eV too narrow in ionic ones.", "The remaining notes are on the crystal's structure and ground state.", "The gap in r²SCAN is typically 20 to 30% too narrow, by our tests."], "values": {"refractive_index_at_long_wavelengths": 2.5, "electronic_permittivity": 6.25, "refractive_index_at_589_nm": 2.69, "refractive_index_at_589_nm_by_polarisation": {"along a": 2.65, "along b": 2.78, "along c": 2.62}, "birefringence_at_long_wavelengths": 0.074, "birefringence_at_589_nm": 0.166, "abbe_number": 9.7, "onset_of_direct_absorption_at_1_per_μm_eV": 2.93, "onset_above_band_gap_eV": 0.28, "onset_of_direct_absorption_at_10_per_μm_eV": 3.4, "direct_absorption_at_589_nm_per_μm": 0, "efficiency_of_an_ideal_solar_cell_0.5_μm_thick_by_direct_absorption_percent": 4.8}, "measured": ["Measured on GaS (hexagonal, P63/mmc): electronic permittivity 5.3 (along c).", "Measured on GaS (hexagonal, P63/mmc): electronic permittivity 6.7 (in the basal plane).", "Measured on GaS (P63/mmc): refractive index 2.715 (at 633 nm).", "Measured on GaS (beta, hexagonal layered, P63/mmc): refractive index 2.65 (single crystal, at 1000 nm, in the basal plane, 300 K, optical transmission and reflection)."], "structure": {"cell": {"a": 5.473, "b": 9.137, "c": 3.653}, "sites": [["Ga", "4g", 0.079, 0.1258, 0], ["S", "4g", 0.1691, 0.6664, 0]], "relaxed_in": "r²SCAN", "starting_structure": "a calculated one from the Alexandria database"}, "ground_state": {"method": "r²SCAN", "program": "dft", "energy_above_hull_meV_per_atom": 66, "magnetic_order": "none"}, "notes_on_the_results": {"notes": ["Every transition is moved up by 0.48 eV, which makes the least direct gap 2.92 eV, as in HSE06. The band gap in HSE06 is 2.65 eV, and without phonons nothing is absorbed between the two.", "The transition across r²SCAN's least direct gap, at Γ, is allowed: its Kane energy 2|p|²/m is 1.94 eV, as a mean over polarisations (5.8 along a, 0.00 along b and 0.00 along c). Another strong transition lies only 0.06 eV higher, and isn't counted.", "Some polarisation reaches 1 per μm at 2.92 eV, and at 3.53 eV all of them do, a spread of 0.61 eV. By axis, it is first reached at 2.92 eV along a, 2.93 eV along b and 3.53 eV along c.", "Up to 10 eV, the mean ε₂, smoothed by 0.1 eV, has peaks of 7.6 at 4.5 eV and 11 at 6.8 eV.", "Sunlight (AM1.5G) offers 4.5 mA/cm² above the band gap of 2.65 eV, of which a film 500 nm thick on a mirror, with no reflection at its front, absorbs 2.3 by direct transitions. With only the radiative loss of a perfect absorber with that gap, a film's efficiency would be 4.8%.", "The remaining notes are on the crystal's structure and ground state.", "The crystal lies 66 meV per atom above another structure of this formula, a measured one (COD 9008966) in space group P6_3/mmc."]}, "run_times": {"this_property": ["HSE06 single point with band energies (8 atoms, 64 k-points, bands at 5 k-points): 17 s on 16 vCPUs (AMD EPYC).", "r²SCAN single point with independent-particle optics (8 atoms, 108 k-points, 73 bands, k·p interpolation between the k-points): 41 s on 4 vCPUs (AMD EPYC).", "r²SCAN single point with independent-particle optics (8 atoms, 108 k-points, 1 k-point for the optics, 15 empty bands): 9 s on 4 vCPUs (AMD EPYC).", "Together these used 7.9 vCPU-minutes."]}}